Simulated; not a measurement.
{"reaction": "[Pb(H₂O)₆]²⁺ + HPO₄²⁻ ⇌ [Pb(HPO₄)(H₂O)₅] + H₂O", "what": "Binding of HPO₄²⁻, to give Pb(II) with 1 × phosphate, at a net charge of 0", "ligand": {"name": "phosphate", "as_a_neutral_molecule": "H₃PO₄", "SMILES_without_its_movable_protons,_and_with_its_donors_numbered": "[O-:1]P([O-:2])([O-:3])=[O:4]"}, "about": "An equilibrium in water at 25 °C and infinite dilution, of the sort that decides what wet etches, cleans and polishes dissolve and keep in solution. A complex here has one central atom, and is given in its lowest form found, with whatever number of bound waters that has. Ions and ligands are crossed to fill series, so many of these species would really precipitate, polymerise or react further, or form too slowly to be seen, and none of that is considered.", "series": ["Binding of HPO₄²⁻, to give M(II) with 1 × phosphate, at a net charge of 0", "Binding of L, with a charge of −2, to give Pb(II) with 1 × L, at a net charge of 0", "Binding of HPO₄²⁻, to give Pb(II) with n × phosphate, at a net charge of +2 − 2n"], "method": {"solvent": "There are two models of the water, both inside a continuum. The fuller one gives each solute 12 explicit outer waters, beyond any that are bound to its centre. The other has no outer waters. The continuum has no hydrogen bonds, and hydrates small or highly charged ions too weakly, so without outer waters a reaction that neutralises charge is often too favourable by many powers of ten.", "structures": "The learned potential OrbMol-v2, with a cheap continuum and corrections from DFT, searched the number of bound waters, the donors, the protons' places, the shape and the conformation. The lowest forms were then relaxed in B3LYP-D4 by PySCF, in C-PCM water with SMD's radii, with def2-SVP on H to F, def2-TZVP on heavier atoms (less the main groups' f functions), and diffuse functions on N, chalcogens and halogens. They were ranked by their free energy in ωB97M-V, the main method, less 8 kJ/mol for each bound water, which is our estimate of its gain from outer waters. The lowest was given outer waters, as were any close second and any likely form with one or two more bound waters, which may last only among outer ones. The lowest of those was then taken, by that method and the potential's vibrations, or by DFT's own where those were in doubt. It's used in every method. The model with no outer waters uses the form from which that cluster was begun, which needn't be its own lowest. Except under its clusters, a species is described below as it is with no outer waters.", "outer_waters": "The learned potential searched about 250 arrangements of the outer waters on that form, and B3LYP-D4 relaxed the whole of the likeliest cluster in which the solute keeps its protons and ligands. Its vibrations are from one-sided differences of DFT's forces, less the potential's estimate of their anharmonic error. A solute X has the chemical potential of X(H₂O)₁₂, less that of (H₂O)₁₂ at a twelfth of the liquid's concentration. One minimum so stands for the liquid's many arrangements. Bound waters may come off as it relaxes, which leaves more than 12 outer ones, and those further ones are subtracted at water's own chemical potential. The solute's conformation isn't searched again among the waters, so it may keep an inner hydrogen bond that they would really open. A free ligand, or an ion with only water's ligands, usually has the mean of two or three independent searches. Any CCSD(T) value with outer waters is ωB97M-V's, plus what CCSD(T) changes in the reaction without them, in which each proton is for this counted as H₃O⁺ less H₂O. There is none if a species has another form among the waters.", "free_energies": "All methods share the terms for nuclear motion: a rigid rotor with B3LYP-D4's unscaled harmonic vibrations, from differences of its forces, with Grimme's free-rotor entropy for modes under about 100 cm⁻¹. Small imaginary wavenumbers, which waters' nearly free turns often give, count as real. The terms include the spin's multiplicity and the symmetry number, which for a complex and its clusters is that of its donors on the nearest ideal polyhedron, halved if it's chiral and its ligand isn't. A linear complex has the whole molecule's, if that is larger. Other forms, conformers and orbital degeneracy aren't counted. Solutes are at 1 mol/L, and water is the pure liquid.", "energies": "Final energies are single points by PySCF, in the def2-TZVPD basis with density fitting, in SMD's continuum of water at 25 °C, with SMD18's radii for Br and I and at least 2 Å for each metal. Elements past Kr have def2's scalar-relativistic core potentials, and there is no other relativity, no spin–orbit coupling and no counterpoise correction. The second continuum is C-PCM, with 1.2 times the van der Waals radii (1.32 Å for H, and at least 2.4 Å for metals) and no surface tensions. The values in a vacuum are on the same structures. There most ions with two or more negative charges don't bind their last electrons, which only the basis holds in. CCSD(T) is a composite estimate of its basis limit in a vacuum, with ωB97M-V's solvation energy added: Hartree–Fock in quadruple zeta, MP2's correlation extrapolated from triple and quadruple zeta (both by PySCF), and Psi4's DLPNO-CCSD(T) less its local MP2 in triple zeta, with its normal cut-offs, but for a tight one on pairs and looser ones on triples. The bases are jun-cc-pV(n+d)Z for H, B to F and Al to Cl, cc-pwCVnZ for the d block, and aug-cc-pwCVnZ less its highest diffuse shell for the heavier p block, with core potentials from Cu on. The d block's outer cores and the heavier p block's d shells are correlated, and other cores are frozen. On 14 small reactions of ours, the local approximation was 0.014 eV (0.6% of their mean size) from canonical CCSD(T) on average, and at most 0.04 eV (3%), and bound every complex a little too weakly.", "water": "With outer waters, a water molecule's chemical potential is the step from (H₂O)₁₂ to (H₂O)₁₃, by the means of about 16 searches of each. Without them, it's that of one molecule in the continuum, at 55.34 mol/L.", "properties": "Charges, spins and Wiberg's bond orders are of ωB97M-V's orbitals in SMD, in intrinsic atomic orbitals that are built on the free atoms' Hartree–Fock orbitals. The frontier levels are that calculation's too, where the lowest empty one is often a diffuse state, and the dipole is about the centre of mass.", "tests": "Of 464 species that were searched again with twice the starts, 13 came out over 14 kJ/mol lower with outer waters, which is 2.5 powers of ten in a constant, and 13 as much higher. The largest fall was 25 kJ/mol. Of 925 searches of outer waters on ions that had several, 1 ended over 25 kJ/mol above their middle one, or the lower of two. Such a stray is left out, but wouldn't be noticed in a complex with a ligand, which nearly always has only one. In 189 reactions with no outer waters, ωB97M-V/def2-QZVPPD was 2.9 kJ/mol from the main method on average (4.2% of their free energies' mean size). In 189 reactions with no outer waters, ωB97M-V by Psi4 was 0.9 kJ/mol from the main method on average (1.3% of their free energies' mean size).", "runs": "The runs below include those on rival forms, whose warnings needn't apply to the forms that are used."}, "results": [{"model": "with 12 outer waters", "equation": "[Pb(H₂O)₆]²⁺ + HPO₄²⁻ ⇌ [Pb(HPO₄)(H₂O)₅] + H₂O", "known_error": "Against 553 binding constants that were measured, or follow from measured constants, ωB97M-V's values with 12 outer waters were 2.5 powers of ten off on average (50% of their mean size), with a mean error of +1.8. The other methods' average misses were: PBE0-D3(BJ) 3.3, r²SCAN-D4 2.9, CCSD(T) 2.5 (on 131). Between like-charged cases that differ only in the ion or the ligand, the 2741 changes were off by 67% of their measured mean size, and 92% of the 1754 of a power of ten or more had the right sign. Within one oxidation state, the 2708 changes were off by 67% of their measured mean size, and 92% of the 1736 of a power of ten or more had the right sign. The check of ωB97M-V, whose marks were 2 powers of ten, 50% and 85%, was missed. For the 270 with a ligand that we class, like this one, as binding by one donor, the mean error was +0.3, with a standard deviation of 1.9. For the 77 with this case's charges, the mean error was +2.1, with a standard deviation of 2.1. For the 24 with this ion, the mean error was +0.6, with a standard deviation of 2.6. For the 30 with this ligand, the mean error was −0.5, with a standard deviation of 2.0.", "scatter": "Independent searches of one solute's outer waters scatter by about 6 kJ/mol, which here is a standard deviation of about 1.4 in the value.", "log₁₀ K of binding": {"ωB97M-V": 6.2, "PBE0-D3(BJ)": 6.9, "r²SCAN-D4": 6.7}, "agreement": "The 3 methods agree in sign, and span 0.7, or 11% of ωB97M-V's value. They share the structures and the model of the water, whose errors aren't in that spread."}, {"model": "with no outer waters", "equation": "[Pb(H₂O)₆]²⁺ + HPO₄²⁻ ⇌ [Pb(HPO₄)(H₂O)₄] + 2 H₂O", "known_error": "Against 553 binding constants that were measured, or follow from measured constants, ωB97M-V's values with no outer waters were 9.3 powers of ten off on average (185% of their mean size), with a mean error of +9.3. The other methods' average misses were: PBE0-D3(BJ) 10.0, r²SCAN-D4 10.1, LC-ωPBE-D3(BJ) 10.4, CCSD(T) 9.1 (on 188). Between like-charged cases that differ only in the ion or the ligand, the 2741 changes were off by 121% of their measured mean size, and 93% of the 1754 of a power of ten or more had the right sign. Within one oxidation state, the 2708 changes were off by 120% of their measured mean size, and 93% of the 1736 of a power of ten or more had the right sign. The check of ωB97M-V, whose marks were 2 powers of ten, 50% and 85%, was missed. For the 270 with a ligand that we class, like this one, as binding by one donor, the mean error was +6.9, with a standard deviation of 5.1. For the 77 with this case's charges, the mean error was +10.2, with a standard deviation of 3.4. For the 24 with this ion, the mean error was +7.2, with a standard deviation of 5.2. For the 30 with this ligand, the mean error was +6.5, with a standard deviation of 3.8.", "log₁₀ K of binding": {"ωB97M-V": 13.3, "PBE0-D3(BJ)": 14.5, "r²SCAN-D4": 14.7, "LC-ωPBE-D3(BJ)": 13.9, "CCSD(T)": 14.4}, "agreement": "The 5 methods agree in sign, and span 1.4, or 11% of ωB97M-V's value. They share the structures and the model of the water, whose errors aren't in that spread.", "in_another_continuum": {"ωB97M-V in C-PCM": 23.3}}], "free_energy's_parts_kJ_per_mol": {"ωB97M-V energy in a vacuum": -1751.9, "ωB97M-V SMD solvation": 1657.7, "B3LYP-D4 nuclear motion, with spin and symmetry": 18.2, "total with no outer waters": -76.0, "ωB97M-V change to the model with outer waters": 40.7, "total with 12 outer waters": -35.3}, "second_search": {"about": "The species were searched again, with twice the starts and other random numbers, and their outer waters once more. The record's other values are the first search's.", "equation": "[Pb(H₂O)₇]²⁺ + HPO₄²⁻ ⇌ [Pb(HPO₄)(H₂O)₄] + 3 H₂O", "ωB97M-V's log₁₀ K of binding": {"with 12 outer waters": 2.9, "with no outer waters": 17.3}, "ωB97M-V_free_energy_above_the_first_search's_form_with_no_outer_waters_kJ_per_mol": {"[Pb(H₂O)₆]²⁺": 13.6, "HPO₄²⁻": 0.2, "[Pb(HPO₄)(H₂O)₄]": -8.7}}, "species": [{"species": "[Pb(H₂O)₆]²⁺", "spin": "singlet", "coordination_number": 6, "shape": "distorted pentagonal pyramidal", "bonds_to_the_centre": [{"donor": "H₂O", "B3LYP-D4_lengths_Å": [2.496, 2.624, 2.641, 2.651, 2.682, 2.748], "ωB97M-V_bond_orders": [0.26, 0.2, 0.2, 0.19, 0.18, 0.15]}], "ωB97M-V_charges_e": {"Pb": 1.35, "H₂O, on average": 0.11}, "most_positive_proton": {"on": "O", "ωB97M-V_charge_e": 0.43, "B3LYP-D4_bond_length_Å": 0.972}, "ωB97M-V_levels_eV": {"highest filled": -10.929, "lowest empty": 0.47}, "ωB97M-V_dipole_D": 7.43, "ωB97M-V_SMD_solvation_energy_kJ_per_mol": -942.1, "CCSD_T1_diagnostic": 0.0107, "B3LYP-D4_zero_point_energy_kJ_per_mol": 370.8, "symmetry_number": 5, "searched": {"relaxations by the learned potential": 264, "constitutions ranked by DFT": 13, "forms that DFT began to relax": 8}, "other_forms": [{"form": "[Pb(H₂O)₅]²⁺", "spin": "singlet", "shape": "square pyramidal", "donors": {"H₂O": 5}, "free_energy_above_it_with_no_outer_waters_kJ_per_mol": {"ωB97M-V": -4.6, "PBE0-D3(BJ)": -6.3, "r²SCAN-D4": -2.1, "LC-ωPBE-D3(BJ)": -7.9}}, {"form": "[Pb(H₂O)₄]²⁺", "spin": "singlet", "shape": "seesaw", "donors": {"H₂O": 4}, "free_energy_above_it_with_no_outer_waters_kJ_per_mol": {"ωB97M-V": -4.3, "PBE0-D3(BJ)": -5.6, "r²SCAN-D4": 0.9, "LC-ωPBE-D3(BJ)": -10.1}}, {"form": "[Pb(H₂O)₃]²⁺", "spin": "singlet", "shape": "trigonal pyramidal", "donors": {"H₂O": 3}, "free_energy_above_it_with_no_outer_waters_kJ_per_mol": {"ωB97M-V": -1.7, "PBE0-D3(BJ)": -2.8, "r²SCAN-D4": 7.3, "LC-ωPBE-D3(BJ)": -9.8}}], "forms_compared_with_outer_waters": {"about": "Each is from its own search, and as DFT left it. Their free energies are by ωB97M-V and the learned potential's vibrations, and are unsure by about 10 kJ/mol. ", "forms": [{"form": "[Pb(H₂O)₆]²⁺", "spin": "singlet", "shape": "pentagonal pyramidal", "donors": {"H₂O": 6}, "free_energy_kJ_per_mol": 0}, {"form": "[Pb(H₂O)₅]²⁺", "spin": "singlet", "shape": "square pyramidal", "donors": {"H₂O": 5}, "free_energy_kJ_per_mol": 2}, {"form": "[Pb(H₂O)₇]²⁺", "spin": "singlet", "shape": "pentagonal bipyramidal", "donors": {"H₂O": 7}, "free_energy_kJ_per_mol": 9}]}, "its_clusters_with_outer_waters": [{"hydrogen_bonds_given_to_the_outer_waters": 11, "hydrogen_bonds_taken_from_them": 6, "ωB97M-V_charge_on_them_e": 0.38, "B3LYP-D4_bonds_to_the_centre_Å": {"H₂O": [2.484, 2.65, 2.679, 2.708, 2.711, 2.745]}, "ωB97M-V_chemical_potential_less_that_with_no_outer_waters_kJ_per_mol": 3.3}, {"its_form_in_this_cluster": {"form": "[Pb(H₂O)₅]²⁺", "spin": "singlet", "shape": "square pyramidal", "donors": {"H₂O": 5}}, "hydrogen_bonds_given_to_the_outer_waters": 10, "hydrogen_bonds_taken_from_them": 4, "ωB97M-V_charge_on_them_e": 0.47, "B3LYP-D4_bonds_to_the_centre_Å": {"H₂O": [2.477, 2.546, 2.612, 2.627, 2.678]}, "ωB97M-V_chemical_potential_less_that_with_no_outer_waters_kJ_per_mol": 5.2}]}, {"species": "HPO₄²⁻", "spin": "singlet", "the_ligands'_movable_protons_are_on": {"phosphoryl O": 1}, "most_positive_proton": {"on": "O", "ωB97M-V_charge_e": 0.405, "B3LYP-D4_bond_length_Å": 0.97}, "ωB97M-V_most_negative_donor's_charge_e": -1.22, "ωB97M-V_levels_eV": {"highest filled": -8.876, "lowest empty": 1.12}, "ωB97M-V_dipole_D": 5.08, "ωB97M-V_SMD_solvation_energy_kJ_per_mol": -1017.7, "CCSD_T1_diagnostic": 0.0162, "B3LYP-D4_zero_point_energy_kJ_per_mol": 65.9, "symmetry_number": 1, "searched": {"relaxations by the learned potential": 176, "constitutions ranked by DFT": 1, "forms that DFT began to relax": 3}, "its_clusters_with_outer_waters": [{"hydrogen_bonds_given_to_the_outer_waters": 1, "hydrogen_bonds_taken_from_them": 10, "ωB97M-V_charge_on_them_e": -0.66, "ωB97M-V_chemical_potential_less_that_with_no_outer_waters_kJ_per_mol": -61.8}, {"hydrogen_bonds_given_to_the_outer_waters": 1, "hydrogen_bonds_taken_from_them": 8, "ωB97M-V_charge_on_them_e": -0.56, "ωB97M-V_chemical_potential_less_that_with_no_outer_waters_kJ_per_mol": -60.8}, {"hydrogen_bonds_given_to_the_outer_waters": 1, "hydrogen_bonds_taken_from_them": 10, "ωB97M-V_charge_on_them_e": -0.68, "ωB97M-V_chemical_potential_less_that_with_no_outer_waters_kJ_per_mol": -68.3}]}, {"species": "[Pb(HPO₄)(H₂O)₄]", "spin": "singlet", "coordination_number": 5, "shape": "irregular, and nearest to square pyramidal", "bonds_to_the_centre": [{"donor": "phosphoryl O of HPO₄", "B3LYP-D4_lengths_Å": [2.325], "ωB97M-V_bond_orders": [0.42]}, {"donor": "H₂O", "B3LYP-D4_lengths_Å": [2.6, 2.629, 2.739, 2.744], "ωB97M-V_bond_orders": [0.23, 0.21, 0.17, 0.15]}], "ωB97M-V_charges_e": {"Pb": 1.32, "HPO₄": -1.51, "H₂O, on average": 0.05}, "the_ligands'_movable_protons_are_on": {"phosphoryl O": 1}, "most_positive_proton": {"on": "O", "ωB97M-V_charge_e": 0.423, "B3LYP-D4_bond_length_Å": 0.972}, "ωB97M-V_levels_eV": {"highest filled": -9.822, "lowest empty": 0.685}, "ωB97M-V_dipole_D": 18.12, "ωB97M-V_SMD_solvation_energy_kJ_per_mol": -240.5, "CCSD_T1_diagnostic": 0.0139, "B3LYP-D4_zero_point_energy_kJ_per_mol": 326.4, "symmetry_number": 4, "searched": {"relaxations by the learned potential": 660, "constitutions ranked by DFT": 84, "forms that DFT began to relax": 16}, "other_forms": [{"form": "[Pb(HPO₄)(H₂O)₃]", "spin": "singlet", "shape": "pyramidal, with the ion at the apex", "donors": {"phosphoryl O of HPO₄": 1, "H₂O": 3}, "the_ligands'_movable_protons_are_on": {"phosphoryl O": 1}, "free_energy_above_it_with_no_outer_waters_kJ_per_mol": {"ωB97M-V": -11.7, "PBE0-D3(BJ)": -11.7, "r²SCAN-D4": -9.4, "LC-ωPBE-D3(BJ)": -14.6}}, {"form": "[Pb(HPO₄)(H₂O)₂]", "spin": "singlet", "shape": "trigonal pyramidal", "donors": {"phosphoryl O of HPO₄": 1, "H₂O": 2}, "the_ligands'_movable_protons_are_on": {"phosphoryl O": 1}, "free_energy_above_it_with_no_outer_waters_kJ_per_mol": {"ωB97M-V": -16.9, "PBE0-D3(BJ)": -20.5, "r²SCAN-D4": -12.2, "LC-ωPBE-D3(BJ)": -24.5}}], "B3LYP-D4_harmonic_wavenumbers_cm⁻¹": "50 56 73 77 96 115 123 134 139 150 168 187 189 209 226 233 249 327 334 369 374 392 396 434 483 492 504 515 526 532 789 821 894 928 943 1002 1019 1113 1572 1592 1597 1606 3182 3279 3393 3694 3764 3799 3809 3811 3819", "B3LYP-D4_atoms_Å": "Pb 0.000 0.000 0.000; O -1.380 -1.750 -0.663; P -0.807 -3.177 -0.868; O -2.081 -4.157 -1.094; O -0.006 -3.271 -2.149; O -0.067 -3.620 0.393; O 1.887 -1.731 0.452; O -1.347 1.097 -2.124; O 0.841 -0.709 -2.388; O -0.618 -1.543 2.176; H 0.076 -1.503 2.852; H 2.468 -1.808 -0.321; H -1.197 2.052 -2.217; H 1.804 -0.654 -2.491; H 1.347 -2.566 0.462; H -0.469 -2.399 1.703; H -2.644 -4.239 -0.306; H -0.708 0.682 -2.732; H 0.616 -1.682 -2.414", "forms_compared_with_outer_waters": {"about": "Each is from its own search, and as DFT left it. Their free energies are by ωB97M-V and B3LYP-D4's vibrations, since the learned potential's were in doubt here.", "forms": [{"form": "[Pb(HPO₄)(H₂O)₅]", "spin": "singlet", "shape": "pentagonal pyramidal", "donors": {"phosphoryl O of HPO₄": 1, "H₂O": 5}, "the_ligands'_movable_protons_are_on": {"phosphoryl O": 1}, "free_energy_kJ_per_mol": 0}, {"form": "[Pb(HPO₄)(H₂O)₃]", "spin": "singlet", "shape": "seesaw", "donors": {"phosphoryl O of HPO₄": 1, "H₂O": 3}, "the_ligands'_movable_protons_are_on": {"phosphoryl O": 1}, "free_energy_kJ_per_mol": 8}, {"form": "[Pb(HPO₄)(H₂O)₄]", "spin": "singlet", "shape": "square pyramidal", "donors": {"phosphoryl O of HPO₄": 1, "H₂O": 4}, "the_ligands'_movable_protons_are_on": {"phosphoryl O": 1}, "free_energy_kJ_per_mol": 12}]}, "its_clusters_with_outer_waters": [{"its_form_in_this_cluster": {"form": "[Pb(HPO₄)(H₂O)₅]", "spin": "singlet", "shape": "pentagonal pyramidal", "donors": {"phosphoryl O of HPO₄": 1, "H₂O": 5}, "the_ligands'_movable_protons_are_on": {"phosphoryl O": 1}}, "hydrogen_bonds_given_to_the_outer_waters": 7, "hydrogen_bonds_taken_from_them": 9, "ωB97M-V_charge_on_them_e": -0.13, "B3LYP-D4_bonds_to_the_centre_Å": {"phosphoryl O of HPO₄": [2.337], "H₂O": [2.689, 2.701, 2.724, 2.744, 2.786]}, "ωB97M-V_chemical_potential_less_that_with_no_outer_waters_kJ_per_mol": -36.7}], "the_first_cluster's_B3LYP-D4_atoms_Å": "Pb 0.000 0.000 0.000; O -0.969 -2.124 -0.099; P -0.611 -3.337 -0.990; O -1.635 -4.498 -0.601; O -0.851 -3.019 -2.461; O 0.817 -3.802 -0.698; O 2.186 -1.620 0.115; O -1.994 0.727 -1.651; O 0.662 -0.644 -2.584; O 0.019 -0.829 2.571; H 0.826 -1.371 2.738; H 2.770 -1.407 -0.642; H -1.510 1.153 -2.396; H 1.612 -0.906 -2.614; H 1.737 -2.463 -0.167; H -0.721 -1.455 2.620; H -1.569 -4.781 0.369; H -2.422 -0.080 -2.054; H 0.145 -1.474 -2.707; O -2.166 0.878 1.517; H -2.729 1.521 1.017; H -1.923 1.311 2.349; O -3.091 -1.467 -2.742; H -3.730 -1.759 -2.051; H -2.322 -2.085 -2.672; O -0.379 1.573 -3.744; H 0.132 0.785 -3.432; H 0.182 2.337 -3.543; O 2.328 -2.311 2.710; H 3.101 -2.089 3.250; H 2.531 -2.012 1.790; O -3.670 2.297 -0.242; H -3.454 3.231 -0.383; H -3.108 1.796 -0.889; O 2.617 -4.057 -2.723; H 2.012 -4.082 -3.499; H 1.986 -4.024 -1.960; O -3.122 -1.700 1.383; H -2.936 -0.748 1.548; H -2.345 -1.966 0.821; O 3.280 -1.464 -2.437; H 3.157 -2.435 -2.627; H 4.021 -1.163 -2.983; O 1.358 -4.810 1.774; H 1.723 -4.032 2.244; H 1.203 -4.477 0.855; O -4.851 -2.149 -0.698; H -4.313 -1.936 0.105; H -5.603 -1.538 -0.669; O -2.598 -3.318 3.496; H -1.983 -2.866 4.093; H -2.810 -2.655 2.789; O -1.360 -5.219 1.916; H -0.385 -5.084 2.010; H -1.776 -4.551 2.514; O 0.510 -4.015 -4.561; H -0.031 -3.657 -3.808; H 0.545 -3.295 -5.209"}], "run_times": ["a search by a learned potential (OrbMol-v2, with a cheap continuum), with single points by B3LYP-D4 in C-PCM water in PySCF, 3 runs (3 to 25 atoms): 18 to 259 s each on 8 vCPUs (AMD EPYC).", "relaxation of the likeliest forms by B3LYP-D4 in C-PCM water, in PySCF, 11 runs (13 to 25 atoms): 99 to 1,243 s each on 8 vCPUs (AMD EPYC, Intel Xeon).", "a search by a learned potential (OrbMol-v2, with a cheap continuum), with single points and forces by B3LYP-D4 in C-PCM water in PySCF (22 atoms): 365 s on 8 vCPUs (AMD EPYC).", "relaxation of the likeliest forms by B3LYP-D4 in C-PCM water, in PySCF, 3 runs (3 to 6 atoms): 17 to 89 s each on 4 vCPUs (AMD EPYC, Intel Xeon).", "vibrations by B3LYP-D4 in C-PCM water, in PySCF, 8 runs (3 to 13 atoms): 5 to 364 s each on 4 vCPUs (AMD EPYC, Intel Xeon).", "def2-TZVPD single points in PySCF, in four functionals in SMD water, and in ωB97M-V also in C-PCM and a vacuum, 32 runs (3 to 25 atoms): 11 to 1,060 s each on 4 vCPUs (AMD EPYC, Intel Xeon).", "vibrations by B3LYP-D4 in C-PCM water, in PySCF, 11 runs (13 to 25 atoms): 143 to 900 s each on 16 vCPUs (AMD EPYC, Intel Xeon).", "a search for forms with more bound waters by a learned potential (OrbMol-v2, with a cheap continuum), with single points by B3LYP-D4 in C-PCM water in PySCF, 3 runs (22 to 25 atoms): 85 to 164 s each on 8 vCPUs (AMD EPYC, Intel Xeon).", "a search of outer waters by a learned potential (OrbMol-v2, with a cheap continuum), 18 runs (42 to 61 atoms): 477 to 1,265 s each on 32 vCPUs (AMD EPYC, Intel Xeon).", "relaxation with outer waters by B3LYP-D4 in C-PCM water, in PySCF, 18 runs (42 to 61 atoms): 444 to 2,288 s each on 16 vCPUs (AMD EPYC, Intel Xeon).", "def2-TZVPD single points in PySCF, in three functionals in SMD water, 10 runs (42 to 55 atoms): 458 to 1,083 s each on 16 vCPUs (AMD EPYC, Intel Xeon).", "def2-TZVPD single points in PySCF, in three functionals in SMD water, 8 runs (52 to 61 atoms): 735 to 959 s each on 32 vCPUs (AMD EPYC, Intel Xeon).", "vibrations with outer waters by B3LYP-D4 in C-PCM water, in PySCF, 22 runs (42 to 61 atoms): 1,220 to 2,474 s each on 32 vCPUs (AMD EPYC, Intel Xeon).", "a search by a learned potential (OrbMol-v2, with a cheap continuum), with single points by B3LYP-D4 in C-PCM water in PySCF, 4 runs (6 to 22 atoms): 35 to 314 s each on 16 vCPUs (AMD EPYC, Intel Xeon).", "a search by a learned potential (OrbMol-v2, with a cheap continuum), with single points and forces by B3LYP-D4 in C-PCM water in PySCF, 5 runs (19 to 25 atoms): 257 to 801 s each on 16 vCPUs (AMD EPYC, Intel Xeon)."]}